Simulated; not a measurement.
{"formula": "Sc2TiTe4", "space_group": "C2/m", "property": "magnetic ordering temperature, exchange couplings and magnons", "method": {"name": "r²SCAN linear response, with a classical Monte Carlo", "program": "The DFT code and UppASD 6.0.2", "known_error": "On insulators it came within a fifth of the measured ordering temperature for 10 of 16 in our first test, but within a quarter for only 3 of 11 in a second, where it gave 0.5 to 5 times the measured one."}, "notes": ["The spins are turned slightly, with all the electrons free to relax, and the energy is mapped on E = −Σ J e·e over pairs of unit vectors, so a positive J favours parallel spins.", "The response is on a k-mesh of 80 points, with 152 empty bands and a smearing of 0.05 eV.", "The Curie–Weiss temperature is much rougher than an ordering temperature, and can have the wrong sign where couplings compete.", "A coupling's neighbours are the number of such pairs that an atom of its first site has, on average.", "With the same couplings, quantum spins S would have mean-field and Curie–Weiss temperatures (S + 1)/S times as large as these classical ones.", "The values leave out spin–orbit coupling.", "The remaining notes are on the crystal's structure and ground state.", "r²SCAN+rVV10 can choose the wrong magnetic order, or give one to a crystal that really has none."], "caution": "Some of these results are doubtful; see the notes after them.", "structure": {"cell": {"a": 14.997, "b": 4.091, "c": 7.177, "beta": 118.82}, "sites": [["Sc", "4i", 0.2525, 0, 0.2341], ["Ti", "2a", 0, 0, 0], ["Te", "4i", 0.1157, 0, 0.7817], ["Te", "4i", 0.3745, 0, 0.7077]], "relaxed_in": "r²SCAN+rVV10", "starting_structure": "a calculated one from the Alexandria database"}, "values": {"neel_temperature_K": 63, "mean_field_temperature_K": 233, "curie_weiss_temperature_K": -212, "model_keeps_the_order": true, "magnon_bandwidth_meV": 84, "fastest_magnon_speed_km_per_s": 44, "mean_spins_with_what_they_induce_μB": {"Ti": 1.67}, "chief_couplings": [{"pair": "Ti–Ti", "distance_Å": 4.09, "neighbours": 2, "spins": "opposed", "J_meV": -27.5}, {"pair": "Ti–Ti", "distance_Å": 7.18, "neighbours": 2, "spins": "parallel", "J_meV": 2.1}, {"pair": "Ti–Ti", "distance_Å": 7.75, "neighbours": 4, "spins": "half opposed", "J_meV": 0.5}, {"pair": "Ti–Ti", "distance_Å": 7.77, "neighbours": 2, "spins": "parallel", "J_meV": -2.0}, {"pair": "Ti–Ti", "distance_Å": 7.77, "neighbours": 2, "spins": "opposed", "J_meV": -1.3}]}, "ground_state": {"method": "r²SCAN+rVV10", "program": "dft", "energy_above_hull_meV_per_atom": 0, "magnetic_order": "antiferromagnetic"}, "notes_on_the_results": {"notes": ["In this calculation it is an insulator, with a gap of 0.17 eV. That is judged on a k-mesh, between whose points so narrow a gap may close.", "All of one atom's couplings add up to: Ti +59.8 meV. In such a sum each counts as positive where it favours this order. The model fades them out between 7 and 14 Å, and each sum is of the faded ones, though the chief couplings are given whole. In the model, parallel spins lie 58 meV per spin above this order, with the structure held.", "This order isn't quite stable in the model, but cooling it in UppASD finds nothing that is lower by a thousandth of its energy.", "In one direction its order has next to no stiffness, since its layers or chains are hardly coupled or since couplings cancel, and a lone layer or chain of such spins never quite orders. So the Monte Carlo's figure is only an estimate: the temperature at which the order spreads across the finite sample that was simulated, or across one of its layers. Whether and where the real crystal orders would depend on its anisotropy and on quantum fluctuations, which are left out.", "The magnons are from linear spin-wave theory without anisotropy. The long waves' speed in the slowest direction couldn't be settled.", "The remaining notes are on the crystal's structure and ground state.", "Calculated moments can open a gap as narrow as this crystal's in one that is really a metal, as r²SCAN's do in TaSe₂, though a real gap may also be wider."]}, "run_times": {"this_property": ["r²SCAN single point (14 atoms, 48 k-points, spin-polarised, light settings): 10 s on 16 vCPUs (AMD EPYC).", "r²SCAN single point with exchange couplings (14 atoms, 80 k-points, spin-polarised): 9.0 min on 16 vCPUs (AMD EPYC).", "UppASD, classical Heisenberg Monte Carlo temperature scan with the model's ground state and spin waves (2 spins and 54 couplings per cell, supercells of some thousands of spins): 21 s on 16 vCPUs (Intel Xeon).", "Together these used 2.5 vCPU-hours."]}}